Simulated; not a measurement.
{"formula": "MgGeO3", "space_group": "R-3", "property": "elastic stiffness", "method": {"name": "r²SCAN, from the stresses under strains of about 1% with the atoms relaxed, at 0 K", "program": "dft", "known_error": "In our tests of r²SCAN on semiconductors and insulators without moments, the bulk modulus was typically 6% from the measured one (167 crystals), and the shear modulus 4%, mostly too high (57)."}, "notes": ["The constants are the independent ones, in Voigt's notation, with x along a and y in the plane of a and b.", "The first three moduli are a polycrystal's, as Hill's means of Reuss's and Voigt's bounds, and they give the sound speeds and the Debye temperature. The hydrostatic bulk modulus is a single crystal's, in the limit of zero pressure. The minimum conductivity is Cahill's estimate of what vibrations alone would carry in the same solid fully disordered, at high temperature, and isn't the crystal's.", "An elastically stable crystal can still have unstable vibrations.", "The remaining notes are on the crystal's structure and ground state.", "The measured crystal that matches it was made under high pressure, and may be only metastable at normal pressure.", "A real form can lie above another if it is made at high pressure or temperature. DFT can also misrank two forms, as r²SCAN puts rutile above anatase, and hcp Co above bcc.", "The gap in r²SCAN is typically 20 to 30% too narrow, by our tests."], "caution": "The crystal's structure or ground state is in some doubt; see the notes after the results.", "structure": {"cell": {"a": 4.943, "c": 13.749}, "sites": [["Mg", "6c", 0, 0, 0.1415], ["Ge", "6c", 0, 0, 0.3463], ["O", "18f", 0.0175, 0.3759, 0.9227]], "relaxed_in": "r²SCAN", "starting_structure": "a measured one from the Crystallography Open Database"}, "values": {"bulk_modulus_GPa": 188, "shear_modulus_GPa": 108, "young_modulus_GPa": 271, "poisson_ratio": 0.26, "elastically_stable": true, "elastic_constants_GPa": {"C11": 382, "C12": 145, "C13": 86.5, "C33": 314, "C44": 91.6, "C14": 13.6, "C15": 15.9}, "density_g_per_cm3": 4.96, "hydrostatic_bulk_modulus_GPa": 186, "bulk_modulus_bounds_GPa": [186, 190], "shear_modulus_bounds_GPa": [104, 111], "universal_anisotropy_index": 0.34, "bulk_over_shear_modulus": 1.75, "young_moduli_along_x_y_z_GPa": [309, 309, 285], "linear_compressibilities_along_x_y_z_per_TPa": [1.51, 1.51, 2.35], "longitudinal_sound_speed_km_per_s": 8.18, "transverse_sound_speed_km_per_s": 4.66, "mean_sound_speed_km_per_s": 5.18, "debye_temperature_K": 723, "minimum_lattice_thermal_conductivity_W_per_m_K": 2.1}, "measured": ["The measured bulk modulus is 187 GPa (quoted by Hunt et al., American Mineralogist, 2021).", "Crystals usually soften as they warm, so a modulus that is measured at room temperature tends to lie below the true one at 0 K.", "Measured: bulk modulus 187 GPa (ilmenite, powder, isothermal, K' assumed 4, cubic anvil press XRD).", "Measured: bulk modulus 195 GPa (ilmenite, powder, isothermal, diamond anvil cell XRD).", "Measured: bulk modulus 195 GPa (ilmenite).", "Measured: density 4.97 g/cm³ (ilmenite).", "Measured: longitudinal speed of sound 7.97 km/s (ilmenite structure, polycrystal).", "Measured: transverse speed of sound 4.21 km/s (ilmenite structure, polycrystal)."], "ground_state": {"method": "r²SCAN", "program": "dft", "energy_above_hull_meV_per_atom": 9, "magnetic_order": "none"}, "notes_on_the_results": {"notes": ["The remaining notes are on the crystal's structure and ground state.", "The crystal lies 9 meV per atom above another structure of this formula, a measured one (COD 9000963) in space group C2/c."]}, "run_times": {"this_property": ["r²SCAN relaxation in a fixed cell for the elastic constants, 4 runs (10 atoms, 6×6×6 k-mesh, 5 steps): 13 to 23 s each on 16 vCPUs, summing to 66 s."]}}